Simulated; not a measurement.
{"formula": "Ba2SmCu3O6", "space_group": "P4/mmm", "property": "Bader charges", "method": {"name": "r²SCAN+U (U = 3 eV on Cu), with Bader's analysis of the density", "program": "our DFT code", "known_error": "In our tests on ten compounds of lanthanides with 4f in the core, our DFT code's charge on the lanthanide was 0.03 to 0.08 e higher than VASP's, and no other element's differed by more."}, "notes": ["Sites are numbered by element in the order of the structure's list, and are given only where an element's atoms differ by 0.05 e or more.", "A Bader charge is not an oxidation state: in a salt it's usually smaller, and in an alloy it also counts how the atoms share the space.", "Our own script averages the atoms' charges, and gives any maximum of the density on a bond between two like atoms of a non-metal or metalloid to those atoms.", "The remaining notes are on the crystal's structure and ground state.", "Sm is calculated as trivalent, with its 4f electrons held in the core, so their moment and levels are left out. Its PAW file is pslibrary's, regenerated with an added f projector that was set by agreement with VASP.", "Sm's empty 4f level may really lie below the conduction band, and narrow the gap.", "In our tests on ten oxides and oxychlorides of divalent Cu, the gap in r²SCAN with a U missed measured ones by 0.4 eV on average, and was from 1.0 too narrow to 0.4 too wide.", "r²SCAN+U can choose the wrong magnetic order, or give one to a crystal that really has none."], "structure": {"cell": {"a": 3.88, "c": 11.887}, "sites": [["Ba", "2g", 0, 0, 0.3071], ["Sm", "1a", 0, 0, 0], ["Cu", "1d", 0.5, 0.5, 0.5], ["Cu", "2h", 0.5, 0.5, 0.1431], ["O", "2h", 0.5, 0.5, 0.3477], ["O", "4i", 0, 0.5, 0.1252]], "relaxed_in": "r²SCAN+U (U = 3 eV on Cu)", "starting_structure": "a calculated one from the Materials Project"}, "values": {"mean_charges_e": {"Ba": 1.54, "Sm": 2.19, "Cu": 0.86, "O": -1.31}, "charges_of_unlike_sites_e": {"Cu1": 0.37, "Cu2": 1.1}, "mean_basin_volumes_Å3": {"Ba": 23.7, "Sm": 14.3, "Cu": 13.9, "O": 12.6}}, "ground_state": {"method": "r²SCAN+U", "program": "our DFT code", "energy_above_hull_meV_per_atom": 0, "magnetic_order_without_4f_moments": "antiferromagnetic"}, "run_times": {"this_property": ["Our DFT code, r²SCAN+U single point with Bader charges (24 atoms, 100 k-points, spin-polarised): 45 s on 16 vCPUs (AMD EPYC)."]}}